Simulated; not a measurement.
{"formula": "PbIBr", "space_group": "Pnma", "property": "Bader charges", "method": {"name": "r²SCAN+rVV10, with Bader's analysis of the density", "program": "our DFT code", "known_error": "In our tests on over 100 crystals, our DFT code's and VASP's mean charges of an element differed by 0.01 e in the median, and by about 0.3 e at most, in perchlorates, where our DFT code's match a calculation with all the electrons."}, "notes": ["A Bader charge is not an oxidation state: in a salt it's usually smaller, and in an alloy it also counts how the atoms share the space.", "Our own script averages the atoms' charges, and gives any maximum of the density on a bond between two like atoms of a non-metal or metalloid to those atoms.", "The values leave out spin–orbit coupling.", "The remaining notes are on the crystal's structure and ground state.", "Without spin–orbit coupling, the gap in r²SCAN+rVV10 of a halide of Tl or Pb is typically about 10% too narrow.", "With spin–orbit coupling a gap in r²SCAN+rVV10 is usually too narrow, so it needn't be nearer the real one than the gap without."], "structure": {"cell": {"a": 8.664, "b": 4.443, "c": 10.485}, "sites": [["Pb", "4c", 0.1639, 0.25, 0.1546], ["I", "4c", 0.0004, 0.25, 0.6708], ["Br", "4c", 0.3428, 0.25, 0.4464]], "relaxed_in": "r²SCAN+rVV10", "starting_structure": "a calculated one from the Materials Project"}, "values": {"mean_charges_e": {"Pb": 1.13, "I": -0.52, "Br": -0.62}, "mean_basin_volumes_Å3": {"Pb": 25.4, "I": 43.3, "Br": 32.2}}, "ground_state": {"method": "r²SCAN+rVV10", "program": "our DFT code", "energy_above_hull_meV_per_atom": 0, "magnetic_order": "none"}, "run_times": {"this_property": ["Our DFT code, r²SCAN+rVV10 single point with Bader charges (12 atoms, 108 k-points): 31 s on 4 vCPUs (AMD EPYC)."]}}